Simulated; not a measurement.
{"film": "amorphous In–Mg–Zn oxide (In:Mg:Zn = 3:1:2)", "defect": "one added H", "series": "Added H atoms in amorphous In–Mg–Zn oxide (In:Mg:Zn = 3:1:2), from site to site", "method": "Plane-wave PAW DFT in our DFT code, at the one k-point (¼, ¼, ¼) and at the film's own fixed lattice. r²SCAN found the structures, with the middle of a smooth cutoff at 330 eV in the searches and then at 540 eV. HSE06, DD-PBE0 and HISS are single points at those structures, at 510 eV. DD-PBE0 has 1/ε∞ = 0.265 of exact exchange, by the film's calculated ε∞, and HISS is a double range-separated hybrid. An even number of electrons was relaxed without spin, and then tested for a lower magnetic state in r²SCAN, but in the hybrids only at saddles with a narrow gap. \"HSE06, relaxed\" is no single point, but has each structure converged again in HSE06. At each charge DFT relaxed starting structures about the site, and for a full shell that stayed there a learned potential proposed more. The lowest form at the site was taken, which needn't be the lowest in the cell. Where hops were searched, it then settled, step by step, into any lower minimum that it reaches with its electrons kept, either over less than 0.2 eV or, if that minimum is no hop away, by a way no higher than its lowest hop. Values are for the settled form unless they say otherwise. H was searched throughout one sphere, of radius 3.5 Å about an O, so its forms lie at different places. At +1 it's a hydroxyl. At −1 it was searched as H⁻ on metal, and separately as a hydroxyl beside two electrons that metals trap within 4.2 Å of the H, and a level takes the lower of those in each method unless it says otherwise. That second search mostly began by drawing two metals together as the O between them made way, or by making room for a lone pair on any Sn, Sb or Ge. It had no learned potential, hops or settling, so how fast its form arises is unknown, and charge 0 wasn't started from it. A hop moves an O or H by over 1.5 Å to another site, or changes what an H is bonded to. It keeps any trapped electrons at every minimum and saddle on its way, and in r²SCAN has a barrier back of at least 0.15 eV. Its barrier is r²SCAN's highest saddle over the start, with no zero-point energy or correction for images. Where it has several, those within 0.1 eV of that one were tested too, and some lower ones, as where its prefactor is large. Its rate adds the waiting time over any of them that lengthens the wait by a quarter or more in some method. An untested one may still be the slowest. A rate is along that one way, and counts no time in any minimum but the start. A hop's end may fall further. A single hop may be undone, so these aren't the activation energies of diffusion. Climbing-image nudged elastic bands (NEBs) ran towards the likeliest neighbouring minima. A saddle was sought at each hump, and any that converged was relaxed down both sides, until saddles, or NEBs with no hump, joined the two ends, or a few rounds had run. The lowest hops found are given, with each sort of end in turn. Rates are from harmonic transition-state theory with quantum modes and no thermal expansion, times Skodje and Truhlar's tunnelling factor for a parabolic barrier. A prefactor is one saddle's rate divided by exp(−barrier/kT), so it includes the zero-point energy, which the barrier leaves out. Every method's rate has r²SCAN's prefactor, in which any other mode within 15 cm⁻¹ of zero counts as 15. The modes are the whole cell's, at the lower cutoff. Structures and charges are r²SCAN's. A metal counts as bonded to O and to H within 2.65 and 2.45 Å for In, 2.65 and 2.45 Å for Mg and 2.5 and 2.25 Å for Zn. A bond to O is broken or made if it passes that by 0.15 Å on both sides. Coordinates are in Å from the O, the vacant site, the H or the middle of two H.", "film's_making": "The film is modelled by 6 cubic and periodic cells of 162 atoms, with no surface and no hydrogen of their own. They're fully oxidised (In at +3, Mg at +2, Zn at +2), so no cation dopes them, and they have no carriers. A learned potential cooled each from a melt, at 30 K/ps from 1,900 to 700 K, at no pressure. Its cations began mixed at random, and cells so small can't show whether they would separate. 1 more of this film's cells was dropped for beginning to crystallise. r²SCAN relaxed the cells to zero pressure, though a cube keeps a shear stress, mostly of 1 to 2 GPa, and aged them: it put a vacancy (neutral, and +2) or a proton at each O, or a hydride beside each metal atom, relaxed, undid that and relaxed again, and kept forms that were over 0.04 eV lower with no O–O or metal–metal bond. A wider search can still find lower ones. A sputtered or ALD film isn't made so, and its structure may differ.", "known_errors": "A random sample of defects was repeated, across some tens of amorphous oxides of In or Sn with various other cations. At the same structures, 55 r²SCAN barriers differed in VASP by 0.04 eV (root mean square; 5% of their mean). Against the RPA at the same structures, 227 barriers differed by 14% of their mean in r²SCAN, 8% in HSE06, 7% in DD-PBE0 and 18% in HISS (root mean squares). On average r²SCAN's were 7% lower, and HISS's 7% higher. The following tests are of the same methods in amorphous In–Ga–Zn oxides, and not in this film. At 34 sites r²SCAN's search was repeated with twice the effort and another seed. Of their 50 lowest barriers, 37 stayed within 0.05 eV. The rest moved by a median of 24%, and three several-fold, mostly as the defect began in another form. At the full cutoff and with opposite finite differences, 12 hops' r²SCAN prefactors moved by 0.08 of a decade (root mean square; 20%), but the harmonic approximation itself wasn't tested. Converged again in cells eight times as large, in r²SCAN at the lower cutoff, 61 barriers moved by 0.10 eV (root mean square; 12% of their mean), and most where the defect rearranges the film widely. Nine more had saddles whose filled level lay over r²SCAN's conduction edge or within 0.3 eV of it, and at least four of those ionised. Even with their electrons kept at the defect, the nine fell by 25% on average (17% in HSE06 at those structures), and two by over 75%. ", "lab_check": "Nothing that this method gives for defects in this film has been checked against measurements. Against six measured amorphous oxides with Sn or Mg, HSE06's gaps were on average 31% too narrow, and HISS's and DD-PBE0's 12 and 15% off (root mean squares). What follows is of the same method in oxides of In, Ga and Zn alone. We found no measurement of single hops in a film, or of H⁻'s, so only H⁺'s long-range diffusion was tested. For H⁺ in crystalline In₂O₃, HSE06's diffusivity at 450 °C was 6 times the measured one, within our bar of 30 times, but its activation energy was 44% (0.21 eV) too high, which misses our bar of 25%. In amorphous InGaZnO₄, HSE06's diffusivity (a geometric mean of eight cells) was off from four measured ones by a factor of 12 (from the logarithms' root mean square), within the bar of 30, being about 12 times too low at 100 °C and 19 times too high at 400. Its activation energy was 54% (0.44 eV) over the slope through those four, which misses the bar of 25%, and the other methods' were 46 to 68% over. The search was widened after the first comparison, in which HSE06 had a factor of 14 and 61%. The four are from one study, by way of a later paper's figure, of films rich in H whose ratio we took to be 1:1:1, and don't lie on one line: deuterium's slope up to 200 °C is 0.89 eV, and H's from 300 °C is 1.29. In crystalline ZnO, where we set no bar as measured slopes disagree, HSE06's diffusivity at 300 °C was about 85 times two measured ones, which traps may lower. Models of films' anneals and transistors' drift that were built on like calculations have missed their tests against measurements.", "cell": {"atoms": "In36 Mg12 Zn24 O90", "side_Å": 12.83, "film's_density_g/cm³": 5.93}, "site": "cell 4, site 130, an O that was chosen at random, apart from its cell's others", "charges": [{"charge": "+1", "start": {"hydrogen_is": "a hydroxyl", "hydrogen": [{"nearest_O_Å": 0.989, "next_O_Å": 1.92, "between_those_O_Å": 2.86, "nearest_O's_metals": "In at 2.20 Å (5 O), In at 2.23 Å (5 O), In at 2.54 Å (6 O)", "Bader_charge_e": 0.61}]}, "search": "15 relaxations at neighbouring places, 64 NEBs and 75 saddles", "hops": [{"hop": "the proton moves to another O", "saddles_on_the_way": 1, "H_moves_Å": [1.1], "film's_change": {"furthest_move": "Zn by 0.27 Å"}, "saddle": {"its_unstable_mode_moves_most": "H", "hydrogen": [{"nearest_O_Å": 1.202, "next_O_Å": 1.3, "between_those_O_Å": 2.48, "nearest_O's_metals": "Zn at 2.01 Å (4 O), Zn at 2.06 Å (4 O), In at 2.11 Å (5 O)", "Bader_charge_e": 0.62}], "atoms_within_3.5_Å_of_the_moving_H_xyz": "H 0.00 0.00 0.00; O 0.35 0.31 1.11; O -0.08 -0.36 -1.24; Zn 1.04 2.15 0.48; Zn 1.16 -1.41 1.73; O -0.49 2.59 -0.58; In 1.67 -1.62 -1.45; In -0.12 1.46 -2.39; O -2.24 -1.93 -0.05; O 2.60 -1.48 0.44; In -0.42 1.08 2.92; In -2.35 -1.01 -1.96; Zn -0.76 -3.26 0.19; O -0.38 -2.60 2.09; O 2.82 1.88 -0.21; Zn -2.26 -1.75 1.94", "imaginary_wavenumber_cm⁻¹": 1034}, "end": {"hydrogen_is": "a hydroxyl", "hydrogen": [{"nearest_O_Å": 0.977, "next_O_Å": 2.26, "between_those_O_Å": 3.06, "nearest_O's_metals": "Zn at 2.06 Å (4 O), Zn at 2.12 Å (4 O), In at 2.13 Å (5 O)", "Bader_charge_e": 0.61}]}, "end_over_the_start_eV": {"r²SCAN": 0.06, "HSE06": 0.06, "DD-PBE0": 0.05, "HISS": 0.03, "HSE06, relaxed": 0.06}, "barrier_eV": {"r²SCAN": 0.32, "HSE06": 0.36, "DD-PBE0": 0.38, "HISS": 0.44, "HSE06, relaxed": 0.37}, "barrier's_range_across_methods": {"eV": 0.12, "percent_of_their_mean": 32}, "zero-point_change_eV": -0.13, "rates": {"100 °C": {"prefactor_THz": 330.0, "log10_of_the_rate_per_second": {"r²SCAN": 10.1, "HSE06": 9.6, "DD-PBE0": 9.4, "HISS": 8.5, "HSE06, relaxed": 9.6}, "range_in_decades": 1.6, "H's_rate_over_D's": 5.2}, "250 °C": {"prefactor_THz": 80.0, "log10_of_the_rate_per_second": {"r²SCAN": 10.8, "HSE06": 10.4, "DD-PBE0": 10.3, "HISS": 9.6, "HSE06, relaxed": 10.4}, "range_in_decades": 1.1, "H's_rate_over_D's": 3.2}, "400 °C": {"prefactor_THz": 40.0, "log10_of_the_rate_per_second": {"r²SCAN": 11.2, "HSE06": 10.9, "DD-PBE0": 10.8, "HISS": 10.3, "HSE06, relaxed": 10.9}, "range_in_decades": 0.9, "H's_rate_over_D's": 2.5}}}, {"hop": "the proton moves to another O", "saddles_on_the_way": 1, "H_moves_Å": [1.3], "film's_change": {"furthest_move": "O by 0.60 Å", "move_over_0.5_Å": "2 O", "bonds_broken": "1 In–O and 1 Mg–O", "bonds_made": "1 Zn–O"}, "saddle": {"its_unstable_mode_moves_most": "H", "hydrogen": [{"nearest_O_Å": 1.211, "next_O_Å": 1.24, "between_those_O_Å": 2.39, "nearest_O's_metals": "Zn at 2.04 Å (5 O), Zn at 2.04 Å (5 O), In at 2.16 Å (6 O)", "Bader_charge_e": 0.61}], "atoms_within_3.5_Å_of_the_moving_H_xyz": "H 0.00 0.00 0.00; O -0.92 -0.62 0.47; O 0.71 0.38 -0.95; In -1.68 -0.06 -1.47; Zn 0.04 -2.38 0.85; In 2.48 -0.79 -0.83; O 1.45 1.36 2.16; Zn -1.45 -0.78 2.44; In 0.68 2.33 -1.79; Zn 1.97 -0.46 2.36; O 1.81 -2.58 0.00; O 0.49 -1.71 2.72; O -1.48 2.06 -2.06; O 0.31 3.38 0.08", "imaginary_wavenumber_cm⁻¹": 1011}, "end": {"hydrogen_is": "a hydroxyl", "hydrogen": [{"nearest_O_Å": 0.98, "next_O_Å": 2.24, "between_those_O_Å": 2.68, "nearest_O's_metals": "Zn at 2.06 Å (5 O), Zn at 2.13 Å (5 O), In at 2.26 Å (6 O)", "Bader_charge_e": 0.6}]}, "end_over_the_start_eV": {"r²SCAN": 0.36, "HSE06": 0.29, "DD-PBE0": 0.28, "HISS": 0.2, "HSE06, relaxed": 0.29}, "barrier_eV": {"r²SCAN": 0.69, "HSE06": 0.6, "DD-PBE0": 0.6, "HISS": 0.57, "HSE06, relaxed": 0.61}, "barrier's_range_across_methods": {"eV": 0.13, "percent_of_their_mean": 21}, "zero-point_change_eV": -0.1, "rates": {"100 °C": {"prefactor_THz": 200.0, "log10_of_the_rate_per_second": {"r²SCAN": 5.0, "HSE06": 6.2, "DD-PBE0": 6.1, "HISS": 6.7, "HSE06, relaxed": 6.1}, "range_in_decades": 1.7, "H's_rate_over_D's": 5.2}, "250 °C": {"prefactor_THz": 62.0, "log10_of_the_rate_per_second": {"r²SCAN": 7.1, "HSE06": 8.0, "DD-PBE0": 8.0, "HISS": 8.3, "HSE06, relaxed": 8.0}, "range_in_decades": 1.2, "H's_rate_over_D's": 3.1}, "400 °C": {"prefactor_THz": 34.0, "log10_of_the_rate_per_second": {"r²SCAN": 8.4, "HSE06": 9.0, "DD-PBE0": 9.0, "HISS": 9.3, "HSE06, relaxed": 9.0}, "range_in_decades": 0.9, "H's_rate_over_D's": 2.4}}}, {"hop": "the proton moves to another O", "saddles_on_the_way": 4, "at_the_highest": "H turns on its O", "H_moves_Å": [3.65], "film's_change": {"furthest_move": "O by 1.18 Å", "move_over_0.5_Å": "2 O, 1 Zn and 1 In", "bonds_broken": "3 In–O and 1 Zn–O", "bonds_made": "2 In–O and 3 Zn–O"}, "saddle": {"its_unstable_mode_moves_most": "H", "hydrogen": [{"nearest_O_Å": 0.963, "next_O_Å": 2.48, "between_those_O_Å": 3.03, "nearest_O's_metals": "In at 2.15 Å (6 O), In at 2.17 Å (5 O)", "Bader_charge_e": 0.53}], "atoms_within_3.5_Å_of_the_moving_H_xyz": "H 0.00 0.00 0.00; O 0.58 0.73 0.25; In -2.38 0.18 -0.28; In 2.37 -0.49 0.40; O -1.79 -0.58 1.62; In 0.17 2.62 -0.69; O 1.38 -2.23 1.11; Zn -0.42 -2.10 1.96; O -1.80 -0.08 -2.33; O 2.57 -0.48 -1.59; O -1.99 2.27 -0.83; Mg -0.04 -0.67 -3.28; O 0.23 1.58 -3.05; Zn -1.12 0.24 3.26", "imaginary_wavenumber_cm⁻¹": 479}, "end": {"hydrogen_is": "a hydroxyl", "hydrogen": [{"nearest_O_Å": 0.992, "next_O_Å": 1.89, "between_those_O_Å": 2.87, "nearest_O's_metals": "Zn at 2.00 Å (5 O), In at 2.11 Å (5 O), In at 2.27 Å (6 O)", "Bader_charge_e": 0.61}]}, "end_over_the_start_eV": {"r²SCAN": -0.04, "HSE06": -0.08, "DD-PBE0": -0.08, "HISS": -0.1}, "barrier_eV": {"r²SCAN": 0.82, "HSE06": 0.78, "DD-PBE0": 0.79, "HISS": 0.79, "HSE06, relaxed": 0.78}, "barrier's_range_across_methods": {"eV": 0.04, "percent_of_their_mean": 5}, "zero-point_change_eV": -0.01, "rates": {"100 °C": {"prefactor_THz": 5.7, "log10_of_the_rate_per_second": {"r²SCAN": 1.7, "HSE06": 2.2, "DD-PBE0": 2.1, "HISS": 2.1, "HSE06, relaxed": 2.2}, "range_in_decades": 0.5, "H's_rate_over_D's": 1.5}, "250 °C": {"prefactor_THz": 5.6, "log10_of_the_rate_per_second": {"r²SCAN": 4.9, "HSE06": 5.2, "DD-PBE0": 5.2, "HISS": 5.2, "HSE06, relaxed": 5.2}, "range_in_decades": 0.4, "H's_rate_over_D's": 1.4}, "400 °C": {"prefactor_THz": 5.7, "log10_of_the_rate_per_second": {"r²SCAN": 6.6, "HSE06": 6.9, "DD-PBE0": 6.9, "HISS": 6.9, "HSE06, relaxed": 6.9}, "range_in_decades": 0.3, "H's_rate_over_D's": 1.3}}, "notes": ["At the end, relaxing in HSE06 led to another structure, with a move of 0.6 Å, so that has no value."]}]}, {"charge": "−1", "start": {"hydrogen_is": "H on metal", "hydrogen": [{"nearest_O_Å": 2.524, "its_metals": "Zn at 1.66 Å (3 O), In at 1.88 Å (4 O)", "Bader_charge_e": -0.43}]}, "search": "22 relaxations at neighbouring places, 16 NEBs and 24 saddles", "ionising": "It can give electrons to the conduction band, as it becomes a hydroxyl. In r²SCAN the lowest such way found has its top 0.92 eV over the start. That is only an upper bound, and has no rate, since the band lies well over its true edge at this k-point.", "hops": [{"hop": "H moves among the metals", "saddles_on_the_way": 1, "H_moves_Å": [2.39], "film's_change": {"furthest_move": "Zn by 1.13 Å", "move_over_0.5_Å": "2 Zn and 2 O", "bonds_broken": "1 Zn–O", "bonds_made": "2 In–O and 3 Zn–O"}, "saddle": {"its_unstable_mode_moves_most": "H", "hydrogen": [{"nearest_O_Å": 2.376, "its_metals": "In at 1.75 Å (4 O)", "Bader_charge_e": -0.4}], "atoms_within_3.5_Å_of_the_moving_H_xyz": "H 0.00 0.00 0.00; In 0.40 1.52 0.78; O 0.36 -0.23 -2.34; O -1.65 -0.65 1.76; Mg -1.62 -0.17 -2.04; O 2.41 1.28 -0.19; O -1.76 -1.91 -1.02; In 0.29 -2.39 -1.56; O -1.63 2.03 1.22; Zn -1.61 -2.36 0.95; In 2.46 0.08 -1.92; Zn 1.15 -2.27 1.96; O 0.35 -3.19 0.47; O 2.37 -1.91 -1.27; O 1.10 1.46 2.78; In -3.23 0.63 1.11; O -3.26 0.43 -1.12", "imaginary_wavenumber_cm⁻¹": 98}, "end": {"hydrogen_is": "H on metal", "hydrogen": [{"nearest_O_Å": 2.547, "its_metals": "In at 1.85 Å (5 O), Mg at 1.95 Å (4 O)", "Bader_charge_e": -0.56}]}, "end_over_the_start_eV": {"r²SCAN": 0.05, "HSE06": 0.14, "DD-PBE0": 0.15, "HISS": 0.24, "HSE06, relaxed": 0.14}, "barrier_eV": {"r²SCAN": 0.42, "HSE06": 0.38, "DD-PBE0": 0.38, "HISS": 0.37, "HSE06, relaxed": 0.38}, "barrier's_range_across_methods": {"eV": 0.05, "percent_of_their_mean": 12}, "zero-point_change_eV": -0.04, "rates": {"100 °C": {"prefactor_THz": 40.0, "log10_of_the_rate_per_second": {"r²SCAN": 8.0, "HSE06": 8.5, "DD-PBE0": 8.5, "HISS": 8.6, "HSE06, relaxed": 8.4}, "range_in_decades": 0.6, "H's_rate_over_D's": 1.3}, "250 °C": {"prefactor_THz": 36.0, "log10_of_the_rate_per_second": {"r²SCAN": 9.6, "HSE06": 9.9, "DD-PBE0": 9.9, "HISS": 10.0, "HSE06, relaxed": 9.9}, "range_in_decades": 0.4, "H's_rate_over_D's": 1.2}, "400 °C": {"prefactor_THz": 35.0, "log10_of_the_rate_per_second": {"r²SCAN": 10.4, "HSE06": 10.7, "DD-PBE0": 10.7, "HISS": 10.8, "HSE06, relaxed": 10.7}, "range_in_decades": 0.3, "H's_rate_over_D's": 1.1}}}, {"hop": "from H on metal to a hydroxyl", "saddles_on_the_way": 2, "H_moves_Å": [1.54], "film's_change": {"furthest_move": "Zn by 0.95 Å", "move_over_0.5_Å": "1 Zn", "bonds_broken": "1 Zn–O", "bonds_made": "1 Zn–O"}, "saddle": {"its_unstable_mode_moves_most": "H", "hydrogen": [{"nearest_O_Å": 1.442, "next_O_Å": 2.64, "between_those_O_Å": 2.69, "nearest_O's_metals": "Zn at 1.97 Å (5 O), In at 2.12 Å (5 O), In at 2.17 Å (6 O)", "its_metals": "Zn at 1.82 Å (3 O), In at 2.10 Å (4 O)", "Bader_charge_e": -0.06}], "atoms_within_3.5_Å_of_the_moving_H_xyz": "H 0.00 0.00 0.00; O -1.28 -0.30 0.60; Zn 1.60 -0.82 -0.24; In 0.80 1.93 -0.22; Zn -1.29 -2.14 -0.07; O -1.27 2.32 -0.03; O 0.67 -2.62 -0.55; O 0.72 -0.83 2.59; In -1.09 0.28 2.63; O -1.52 -1.55 -2.12; O 1.55 1.95 1.74; In -2.94 0.97 0.03; O 0.61 0.17 -3.28; In 0.52 -2.03 -2.64; O 3.24 -0.55 0.82; O 2.70 1.65 -1.26; Mg -1.42 0.18 -3.15", "imaginary_wavenumber_cm⁻¹": 1211}, "end": {"hydrogen_is": "a hydroxyl", "hydrogen": [{"nearest_O_Å": 0.987, "next_O_Å": 2.44, "between_those_O_Å": 2.7, "nearest_O's_metals": "Zn at 2.02 Å (5 O), In at 2.20 Å (5 O), In at 2.23 Å (6 O)", "Bader_charge_e": 0.5}], "trapped_electrons": {"of_the_highest_filled_level": "Zn with 3 O has 14% (and gains 0.42 e), In with 4 O has 13% (and gains 0.49 e)", "closest_of_those_metals": "Zn–In at 2.79 Å, against 4.15 in the perfect film"}}, "end_over_the_start_eV": {"r²SCAN": 0.0, "HSE06": 0.0, "DD-PBE0": 0.05, "HISS": 0.26, "HSE06, relaxed": -0.02}, "barrier_eV": {"r²SCAN": 0.65, "HSE06": 0.7, "DD-PBE0": 0.73, "HISS": 0.9, "HSE06, relaxed": 0.69}, "barrier's_range_across_methods": {"eV": 0.25, "percent_of_their_mean": 35}, "zero-point_change_eV": -0.08, "rates": {"100 °C": {"prefactor_THz": 380.0, "log10_of_the_rate_per_second": {"HSE06": 5.1, "DD-PBE0": 4.8, "HISS": 2.4, "HSE06, relaxed": 5.2}, "range_in_decades": 2.8, "H's_rate_over_D's": 3.8}, "250 °C": {"prefactor_THz": 130.0, "log10_of_the_rate_per_second": {"HSE06": 7.4, "DD-PBE0": 7.1, "HISS": 5.4, "HSE06, relaxed": 7.4}, "range_in_decades": 2.0, "H's_rate_over_D's": 2.2}, "400 °C": {"prefactor_THz": 86.0, "log10_of_the_rate_per_second": {"HSE06": 8.7, "DD-PBE0": 8.5, "HISS": 7.2, "HSE06, relaxed": 8.7}, "range_in_decades": 1.6, "H's_rate_over_D's": 1.8}}, "notes": ["At the saddle, in r²SCAN, the highest filled level lies over the conduction edge or within 0.3 eV of it, so in a larger cell the band may take its electrons.", "At the end, in r²SCAN, HSE06, HISS and relaxed HSE06, the highest filled level lies over the conduction edge or within 0.3 eV of it, so in a larger cell the band may take its electrons."]}]}], "note_on_the_runs": "A run of rough relaxations has up to four, with the time of all and the steps of the longest.", "run_times": ["rough r²SCAN relaxations of a search, in our DFT code, 10 runs (163 atoms): 208 to 1,395 s each on 4 vCPUs (AMD EPYC, Intel Xeon).", "rough r²SCAN bands, with their saddles and descents, in our DFT code, 80 runs (163 atoms): 234 to 7,526 s each on 4 vCPUs (AMD EPYC, Intel Xeon).", "r²SCAN saddle search and single point, in our DFT code, 6 runs (163 atoms): 273 to 1,253 s each on 8 vCPUs (AMD EPYC, Intel Xeon).", "single points in HSE06, DD-PBE0, HISS, with the search for lower states, in our DFT code, 9 runs (163 atoms): 601 to 1,187 s each on 16 vCPUs (AMD EPYC, Intel Xeon).", "HSE06 saddle search and single point, in our DFT code, 5 runs (163 atoms): 598 to 848 s each on 16 vCPUs (AMD EPYC).", "r²SCAN relaxation and single point, in our DFT code, 5 runs (163 atoms): 242 to 662 s each on 8 vCPUs (AMD EPYC, Intel Xeon).", "HSE06 relaxation and single point, in our DFT code, 5 runs (163 atoms): 402 to 564 s each on 16 vCPUs (AMD EPYC).", "the whole cell's rough r²SCAN force constants, by finite differences, in our DFT code, 7 runs (163 atoms): 185 to 223 s each on one H100.", "single points in HSE06, DD-PBE0, HISS, with the search for lower states, in our DFT code (163 atoms): 1,901 s on 32 vCPUs (Intel Xeon)."]}